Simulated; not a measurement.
{"formula": "PtS2", "space_group": "P-3m1", "property": "point defect", "of": {"defect": "interstitial Li"}, "method": {"name": "HSE06 supercell at one k-point, with the atoms held where r²SCAN+rVV10 left them after a search in PBEsol, and corrected for its size", "program": "VASP 6.6.1, with our DFT code for the band gap and the permittivities, and pydefect 0.10.1 for the correction", "known_error": "This sort of defect wasn't checked systematically, but donors' levels deeper than 0.1 eV were 0.3 eV from measured ones on average, and anion vacancies' 0.5 eV."}, "notes": ["Charges from +1 to −1 were calculated, in a supercell of 54 atoms whose images lie 10.7 Å apart. There, at one mean-value k-point, away from Γ, VASP relaxed seven defect structures with PBEsol, and then, with r²SCAN+rVV10, the best at each charge that the defect held. A relaxation stops, often at its first step in the second functional, once it is predicted to gain under 4 meV more in the first or 8 meV in the second, and that gain is counted. One that runs out of steps may have up to 50 meV left. The size correction (after Kumagai and Oba) uses a static permittivity of 9.9 to 19.4 by axis.", "This method can miss carriers that trap themselves on low-spin Co in its oxides, so it may miss one on Pt here, and a shallow level may in truth be deep.", "Only the nearest neighbours are listed, so longer bonds may be left out.", "A shallow level's depth isn't the hybrid's own, since the model takes its mass and permittivity from the study in r²SCAN."], "caution": "The crystal's structure or ground state is in some doubt; see the notes after the results.", "values": {"host_band_gap_eV": 1.22, "stable_charges": [1, 0], "transition_levels": [{"charges": "+1/0", "above_valence_band_eV": 1.2, "below_conduction_band_eV": 0.02, "kind": "shallow donor"}]}, "structure": {"cell": {"a": 3.552, "c": 5.127}, "sites": [["Pt", "1a", 0, 0, 0], ["S", "2d", "1/3", "2/3", 0.2391]], "relaxed_in": "r²SCAN+rVV10", "starting_structure": "a measured one from the Crystallography Open Database"}, "ground_state": {"method": "r²SCAN+rVV10", "program": "our DFT code", "energy_above_hull_meV_per_atom": 0, "magnetic_order": "none"}, "notes_on_the_results": {"notes": ["VASP then ran HSE06 on two of the defect's structures and on the perfect cell, with the atoms held. Those are the states that were stable in r²SCAN or might become so, and the hybrid hasn't tested any other charge. The valence-band top is the perfect cell's highest level, moved by r²SCAN's step from its k-point to the true top, and the gap of 1.2 eV is HSE06's by our DFT code. These values leave out spin–orbit coupling, which widens the ground state's gap by 0.05 eV.", "As the Fermi level rises through the gap, the defect's charge goes from +1 to 0. (+1/0) is shallow: no deeper state of its electron was found, and a hydrogen-like model with a calculated band mass of 0.33 free-electron masses binds it by roughly 0.019 eV. No negative state was found to be stable in the gap.", "Counting from the valence-band top, the study from r²SCAN+rVV10's energies, in the same gap, has (+1/0) shallow, about 0.019 eV from the conduction-band bottom by a hydrogen-like model.", "At a charge of +1, it has 6 S at 2.49 Å and 2 Pt at 2.67 Å.", "The remaining notes are on the crystal's structure and ground state.", "At its size, the gap in r²SCAN+rVV10 is typically 20 to 40% too narrow, by our tests, and can be under half the real one."]}, "run_times": {"this_property": ["Our DFT code, r²SCAN single point, 2 runs (3 atoms): 2 s (240 k-points) and 7 s (864 k-points) on 4 vCPUs (Intel Xeon).", "Our DFT code, r²SCAN single point with band energies, 4 runs (3 atoms): from 2 s (384 k-points, bands at 4 k-points) to 11 s (450 k-points, bands at 232 k-points) on 4 vCPUs, summing to 23 s.", "Our DFT code, HSE06 single point with band energies (3 atoms, 288 k-points, bands at 3 k-points): 16 s on 16 vCPUs (AMD EPYC).", "Our DFT code, HSE06 single point (3 atoms, 288 k-points): 7 s on 16 vCPUs (AMD EPYC).", "Our DFT code, r²SCAN DFPT Γ-point phonons, permittivity and Born charges with their ground state (3 atoms, 450 k-points, 576-point k-mesh for the field's response in a reduced basis): 79 s on 4 vCPUs (AMD EPYC).", "pydefect, finite-size charge corrections, 8 runs: 2 to 3 s each on 4 vCPUs (Intel Xeon), summing to 17 s.", "Its runs, timed or not, include those on the perfect crystal, and the semilocal search for the defect's structures."]}}